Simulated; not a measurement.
{"material": "amorphous Ge₄₂P₈Se₃₁Te₁₉", "family": "selector and phase-change alloys", "design": {"base": "Ge", "second": "Se", "second_percent": 31, "third": "P", "third_percent": 8, "fourth": "Te", "fourth_percent": 19}, "nominal_atomic_percent": {"Ge": 42.0, "P": 8.0, "Se": 31.0, "Te": 19.0}, "method": "One cell of this glass, which learned potentials quenched from the melt and DFT then relaxed. One cell's values scatter about the glass's. The melts were cooled under a load, which was chosen to bring six trial glasses near their measured densities. So fast a quench leaves more disorder than a real glass has, and the composition may really crystallise or unmix. VASP then calculated the cells in r²SCAN+rVV10 at one k-point, without spin. A cell counts as relaxed if no force is over 0.15 eV/Å. A learned potential proposes how the ions follow a strain or a field, and directions in which it slides are pinned. That can leave one cell's modulus a fifth too high. The moduli are Voigt's averages, an upper bound. Neighbours are counted within 0.4 Å of the sum of their covalent radii but not across four-membered rings, and their means are over the atoms. The mean bond length averages each kind of bond's median. The formation energy is from the elements' crystals and molecules, whose runs had their own cutoff and k-meshes, with no correction. The electrons' responses are plain r²SCAN's. The spectrum is of independent electrons on a finer mesh, with the empty bands raised by HSE06's shift. Tauc's line is fitted where α is 100,000 to 400,000 per cm. The index is at 1550 nm, from that spectrum alone. The index leaves out the defects' absorption, below the Tauc gap or under 0.25 eV in r²SCAN. A nearly gapless cell's index can be a fifth from the others'.", "check_against_measurements": {"summary": "Against measurements on chalcogenide films and glasses, this method's mean error, and its root-mean-square error in a change, were: density 3% low and 4% (32 cases, and 1 with no value); Young's modulus 14% low and 20% (32 cases); index 7% high and 11% (18 cases); dielectric constant κ 4% high and 24% (8 cases, and 2 with no value); Tauc gap 22% low and 29% (27 cases). Over amorphous materials of all sorts, they were 1% high and 2% for 50 bond lengths, and 1% high and 13% for 53 coordination numbers. Between like materials the Tauc gap did no better than predicting no change. There were too few cases to judge dielectric constant κ. No formation energy or thermal conductivity was compared.", "properties": {"density": {"bar": "met", "least_change_taken_as_resolved": "10%"}, "Young's modulus": {"bar": "missed, with an error in a change of 20%, against a bar of 13% and 44% for predicting no change", "least_change_taken_as_resolved": "22%"}, "refractive index": {"bar": "missed, with an error in a change of 11%, against a bar of 3.5% and 22% for predicting no change", "least_change_taken_as_resolved": "13%"}, "mean bond length": {"bar": "missed, with an error in a change of 2.7% among films, against a bar of 2% and 22% for predicting no change", "least_change_taken_as_resolved": "4%"}, "mean coordination number": {"bar": "missed, with an error in a change of 13% (15% among films), against a bar of 10% and 69% for predicting no change", "least_change_taken_as_resolved": "17%"}}, "failed": {"Tauc gap, between like materials": "an error in a change of 29%, against a bar of 9% and 24% for predicting no change"}}, "atoms_in_the_cell": {"Ge": 42, "P": 8, "Se": 31, "Te": 19}, "density_g_per_cm3": 4.863, "youngs_modulus_gpa": 26.026, "mean_coordination": 2.94, "mean_bond_length_angstrom": 2.508, "formation_energy_ev_per_atom": -0.041, "bulk_modulus_gpa": 20.301, "shear_modulus_gpa": 10.116, "failures": [], "structure_from_the_learned_potential": {"cubic_cell_side_angstrom": 14.037, "positions_angstrom": {"Ge": [[9.786, 1.359, 10.435], [3.887, 9.162, 13.694], [7.522, 1.684, 1.654], [13.376, 6.953, 5.258], [11.937, 13.121, 3.503], [8.878, 8.294, 10.352], [5.717, 4.253, 11.106], [4.477, 3.702, 1.652], [7.49, 4.815, 13.812], [12.268, 8.412, 9.386], [0.108, 10.293, 13.555], [8.718, 6.323, 7.277], [12.645, 8.688, 12.041], [1.036, 7.404, 1.869], [4.181, 13.105, 9.958], [8.567, 9.892, 7.065], [1.646, 13.328, 10.416], [2.83, 11.063, 2.808], [3.529, 7.14, 12.176], [13.626, 8.602, 7.231], [8.733, 11.758, 3.886], [0.924, 1.704, 3.351], [12.917, 12.772, 8.553], [4.015, 0.521, 4.279], [13.201, 1.859, 10.428], [7.056, 10.222, 11.346], [8.443, 8.168, 3.997], [11.108, 2.941, 3.553], [4.826, 2.371, 8.338], [2.011, 9.856, 4.866], [7.74, 13.898, 10.481], [2.075, 5.871, 6.925], [10.138, 13.784, 7.07], [13.553, 12.823, 13.845], [11.304, 1.946, 13.886], [0.608, 6.005, 12.013], [13.292, 4.188, 3.111], [10.777, 11.329, 11.835], [5.91, 1.871, 5.332], [7.81, 7.93, 0.111], [2.584, 4.923, 9.172], [7.981, 4.625, 3.402]], "P": [[11.283, 13.587, 13.699], [10.419, 13.582, 1.715], [1.384, 7.633, 4.279], [9.913, 1.71, 1.804], [6.295, 3.002, 3.178], [3.165, 6.439, 4.877], [8.716, 12.15, 1.56], [1.791, 8.016, 7.927]], "Se": [[13.855, 9.609, 1.779], [1.488, 8.093, 11.353], [6.831, 13.462, 1.428], [6.874, 3.204, 9.187], [10.354, 3.07, 12.028], [10.025, 7.993, 5.821], [4.382, 3.568, 6.369], [7.227, 8.16, 8.235], [4.454, 6.344, 9.991], [9.442, 8.488, 1.94], [0.278, 4.954, 9.911], [5.947, 6.273, 0.789], [2.412, 10.99, 13.14], [10.346, 9.073, 12.789], [0.625, 0.657, 8.666], [11.667, 13.85, 10.679], [0.296, 11.406, 10.148], [1.864, 0.669, 5.319], [6.77, 2.55, 13.603], [8.422, 12.214, 12.102], [5.561, 0.301, 11.471], [9.448, 3.791, 5.067], [12.601, 6.504, 13.048], [3.171, 2.792, 10.002], [9.322, 4.821, 1.397], [4.409, 0.08, 7.791], [12.247, 6.497, 3.198], [7.905, 5.566, 11.615], [3.342, 9.215, 6.783], [6.837, 6.453, 4.37], [7.073, 10.089, 4.426]], "Te": [[0.246, 13.128, 2.355], [4.66, 12.076, 4.549], [3.736, 8.463, 2.159], [12.272, 1.092, 5.084], [13.861, 4.652, 6.375], [8.455, 0.096, 4.855], [3.368, 1.128, 1.76], [2.52, 4.49, 3.43], [7.758, 12.864, 8.162], [2.581, 4.989, 13.338], [0.937, 0.703, 12.567], [6.223, 10.247, 13.926], [10.54, 10.384, 9.112], [10.387, 2.293, 8.125], [4.867, 10.619, 9.876], [11.106, 10.917, 4.552], [14.031, 10.949, 6.138], [10.752, 6.276, 9.21], [13.38, 3.362, 0.447]]}}, "structure_relaxed_by_dft": {"cubic_cell_side_angstrom": 14.078, "positions_angstrom": {"Ge": [[9.772, 1.235, 10.437], [3.687, 9.231, 13.853], [7.499, 1.788, 1.627], [13.306, 6.914, 5.351], [11.924, 13.201, 3.435], [8.819, 7.961, 10.747], [5.534, 4.116, 10.954], [4.508, 3.776, 1.601], [7.467, 5.011, 13.843], [12.332, 8.463, 9.484], [0.135, 10.426, 13.562], [8.756, 6.402, 7.42], [12.908, 8.731, 12.052], [1.14, 7.511, 1.87], [4.165, 13.08, 10.065], [8.652, 9.925, 7.246], [1.654, 13.388, 10.479], [2.718, 11.114, 3.001], [4.156, 7.413, 11.991], [13.674, 8.499, 7.343], [8.72, 11.801, 3.846], [0.983, 1.727, 3.174], [12.978, 12.772, 8.593], [4.09, 0.543, 4.204], [13.259, 1.855, 10.456], [6.826, 10.018, 11.695], [8.506, 8.214, 4.101], [11.184, 3.001, 3.527], [4.764, 2.211, 8.313], [1.99, 9.809, 5.036], [7.758, 13.763, 10.497], [2.008, 5.657, 6.83], [10.204, 13.703, 6.99], [13.399, 12.893, 13.786], [11.217, 1.995, 13.87], [1.034, 6.23, 11.953], [13.283, 4.389, 3.07], [10.757, 11.235, 11.823], [5.962, 1.871, 5.359], [7.707, 8.269, 0.185], [2.605, 4.82, 9.078], [8.022, 4.678, 3.427]], "P": [[11.136, 13.708, 13.683], [10.348, 13.714, 1.692], [1.277, 7.623, 4.344], [9.877, 1.803, 1.786], [6.315, 3.057, 3.22], [3.054, 6.395, 4.822], [8.673, 12.263, 1.521], [1.767, 7.792, 7.962]], "Se": [[13.782, 9.623, 1.68], [1.885, 8.326, 11.302], [6.813, 13.627, 1.325], [6.856, 2.959, 9.116], [10.278, 3.044, 11.952], [10.102, 8.017, 5.941], [4.199, 3.388, 6.352], [7.3, 8.212, 8.434], [4.544, 6.094, 9.594], [9.425, 8.49, 1.977], [0.377, 5.119, 9.948], [5.999, 6.52, 0.83], [2.364, 11.308, 13.472], [10.575, 8.947, 12.764], [0.673, 0.672, 8.701], [11.72, 13.889, 10.803], [0.321, 11.447, 10.185], [1.873, 0.623, 5.147], [6.762, 2.714, 13.619], [8.373, 12.017, 12.087], [5.601, 0.21, 11.544], [9.527, 3.846, 5.067], [13.072, 6.588, 13.098], [3.207, 2.728, 10.09], [9.319, 4.89, 1.371], [4.365, 13.979, 7.844], [12.077, 6.592, 3.322], [7.835, 5.586, 11.556], [3.307, 9.095, 6.935], [6.88, 6.491, 4.422], [7.105, 10.119, 4.507]], "Te": [[0.15, 13.196, 2.211], [4.72, 12.136, 4.481], [3.711, 8.631, 2.385], [12.375, 1.127, 5.047], [13.781, 4.531, 6.304], [8.562, 0.111, 4.802], [3.489, 1.187, 1.664], [2.476, 4.502, 3.305], [7.809, 12.752, 8.153], [3.006, 5.217, 13.221], [0.85, 0.718, 12.602], [6.032, 10.479, 0.195], [10.701, 10.497, 9.131], [10.412, 2.141, 8.115], [4.826, 10.584, 10.011], [11.118, 10.938, 4.426], [13.975, 10.861, 6.271], [10.813, 6.326, 9.404], [13.296, 3.36, 0.417]]}}, "run_times": ["melt and quench on a learned NEP in LAMMPS, and an anneal on PET-MAD-S 1.6, 6 runs (100 atoms): 801 to 1,204 s each on 4 vCPUs (AMD EPYC, Intel Xeon).", "r²SCAN+rVV10 relaxation in VASP, 6 runs (100 atoms): 585 to 1,560 s each on 16 vCPUs (AMD EPYC, Intel Xeon).", "r²SCAN response to a field in VASP, 4 runs (100 atoms): 2,159 to 3,506 s each on 16 vCPUs (AMD EPYC).", "r²SCAN+rVV10 force constants in VASP, 4 runs (100 atoms): 469 to 1,951 s each on 16 vCPUs (AMD EPYC, Intel Xeon).", "r²SCAN+rVV10 elastic constants in VASP, 6 runs (100 atoms): 860 to 1,303 s each on 16 vCPUs (AMD EPYC, Intel Xeon).", "HSE06 levels in VASP, 4 runs (100 atoms): 150 to 313 s each on 16 vCPUs (AMD EPYC, Intel Xeon).", "r²SCAN optical spectrum in VASP, 4 runs (100 atoms): 350 to 561 s each on 16 vCPUs (AMD EPYC, Intel Xeon)."]}